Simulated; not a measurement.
{"formula": "YbRh", "space_group": "Pm-3m", "property": "surface energy and work function", "of": {"face": "(1 1 1)", "termination": "half a plane of Rh, with Yb at 0.97 Å beneath it as cut"}, "method": {"name": "r²SCAN on a slab", "program": "dft", "known_error": "In our r²SCAN tests on four faces of Fe and Ni, work functions were 0.25 to 1.0 eV too low, and Fe's mean surface energy matched measurement; other magnets' are untested."}, "notes": ["The slab was started in the crystal's magnetic order, and no other was tried at the face.", "Its f electrons can settle in other orbitals than the crystal's, which isn't checked directly. In our tests that moved a metal's surface energy by about 0.1 J/m², and made an oxide's far too high.", "The surface stress is rough: in our test on one face of a metal, it went from 0.8 to 1.9 N/m with the mesh and the thickness.", "The moments are sizes, for each element's outermost atoms, however deep those lie. Each is within a sphere whose radius is about 0.4 of its atom's shortest bond, so a change in that bond at the face changes the value by that alone.", "The cut leaves half of one plane on each side, and a face that ends in a whole plane can have very different values.", "The cut breaks 30.7 Yb–Rh (2.91 Å), 15.3 Rh–Rh (3.36 Å) and 15.3 Yb–Yb (3.36 Å) bonds per nm², for the two new faces together.", "The slab is bare and stoichiometric. A learned potential (PET-OMat) chose its cut and starting positions, from which r²SCAN relaxed it. A reconstruction may have been missed, and no other thickness was tried.", "The values leave out spin–orbit coupling.", "The remaining notes are on the crystal's structure and ground state.", "r²SCAN binds trivalent Yb too weakly, by about 0.6 eV for each Yb atom beyond its usual error, and divalent YbCl₂ by 0.4, in our tests against measurement. It also puts Yb's filled 4f levels too high, which narrows the gap of a compound of divalent Yb or closes it.", "r²SCAN can give a metal moments that are too large, or that the real one lacks, and can choose the wrong order."], "caution": "Some of these results are doubtful; see the notes after them.", "structure": {"cell": {"a": 3.361}, "sites": [["Yb", "1a", 0, 0, 0], ["Rh", "1b", 0.5, 0.5, 0.5]], "relaxed_in": "r²SCAN", "starting_structure": "a calculated one from the Materials Project", "slab": {"atoms": 28, "thickness_A": 13.6, "surface_cell": {"a": 4.75, "b": 8.23, "gamma": 90.0}}}, "values": {"surface_energy_J_per_m2": 1.51, "work_function_eV": 3.42, "tensile_surface_stress_averaged_over_directions_N_per_m": 2.0, "outer_atoms_move_out_from_slab_middle_A": {"Rh": -0.5}, "moment_within_spheres_of_topmost_atoms_μB": {"Yb": 0.4}, "their_moment_within_spheres_in_the_crystal_μB": {"Yb": 0.55}}, "ground_state": {"method": "r²SCAN", "program": "dft", "energy_above_hull_meV_per_atom": 0, "magnetic_order": "ferromagnetic"}, "notes_on_the_results": {"notes": ["Those differ slightly, which adds to the error of any difference between the runs, and can by itself fail a check."]}, "run_times": {"this_property": ["The learned potential PET-OMat, first guess at the structure, which DFT may not use (2 atoms): 7 s on 4 vCPUs (AMD EPYC).", "The learned potential PET-OMat, screening and relaxations of candidate slabs, 3 runs (at most 96 atoms): from 22 s (1 face) to 38 s (7 faces) on 16 vCPUs (AMD EPYC), summing to 83 s.", "r²SCAN relaxation in a fixed cell, 4 runs (spin-polarised, cell with vacuum): from 33 s (14 atoms, 88 k-points, 4 steps) to 2.2 min (28 atoms, 40 k-points, 5 steps) on 16 vCPUs (AMD EPYC), summing to 4.2 min.", "r²SCAN single point, 4 runs (spin-polarised, cell with vacuum): from 50 s (14 atoms, 204 k-points) to 2.4 min (28 atoms, 84 k-points) on 16 vCPUs (AMD EPYC), summing to 4.9 min.", "r²SCAN single point, 4 runs (spin-polarised): from 29 s (4 atoms, 2,880 k-points) to 2.7 min (4 atoms, 2,856 k-points) on 4 vCPUs (AMD EPYC), summing to 5.2 min.", "r²SCAN relaxation in a fixed cell (14 atoms, 64 k-points, spin-polarised, cell with vacuum, 5 steps): 22 min on 16 vCPUs (AMD EPYC).", "r²SCAN single point (14 atoms, 144 k-points, spin-polarised, cell with vacuum): 22 min on 16 vCPUs (AMD EPYC).", "Together these used 15 vCPU-hours.", "These runs were for 5 cuts of its faces together."]}}